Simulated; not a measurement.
{"formula": "MnZrNbO6", "space_group": "P4_2nm", "property": "refractive index and optical absorption", "method": {"name": "r²SCAN+U by independent particles, moved to HSE06's gap, without excitons, local fields, phonons or spin–orbit coupling", "program": "dft", "known_error": "We have no test on magnets, and in our tests on 54 other crystals with direct gaps over 1.2 eV, it missed the refractive index measured below the gap by 3% on average."}, "notes": ["The onsets share the error of HSE06's gap. In our tests on 44 magnetic insulators of 3d metals, HSE06 missed the measured gap, mostly an edge of absorption, by 0.7 eV on average, and was usually too wide.", "The remaining notes are on the crystal's structure and ground state.", "In our tests on oxides, the gap in r²SCAN with a U missed measured ones by 0.5 eV on average, and was about as often too wide as too narrow.", "r²SCAN+U can choose the wrong magnetic order, or give one to a crystal that really has none."], "caution": "Some of these results are doubtful; see the notes after them.", "structure": {"cell": {"a": 4.797, "c": 9.214}, "sites": [["Mn", "2a", 0, 0, 0], ["Zr", "2a", 0, 0, 0.3322], ["Nb", "2a", 0, 0, 0.6651], ["O", "4c", 0.1869, 0.1869, 0.8386], ["O", "4c", 0.1896, 0.1896, 0.5119], ["O", "4c", 0.1986, 0.1986, 0.1613]], "relaxed_in": "r²SCAN+U (U = 1.7 eV on Mn)", "starting_structure": "a calculated one from the Alexandria database"}, "values": {"refractive_index_at_long_wavelengths": 2.23, "electronic_permittivity": 4.95, "refractive_index_at_589_nm": 2.31, "refractive_index_at_589_nm_by_polarisation": {"across c": 2.23, "along c": 2.45}, "birefringence_at_long_wavelengths": 0.2, "birefringence_at_589_nm": 0.216, "abbe_number": 18, "onset_of_direct_absorption_at_1_per_μm_eV": 2.92, "onset_above_band_gap_eV": 0.05, "onset_of_direct_absorption_at_10_per_μm_eV": 4.29, "direct_absorption_at_589_nm_per_μm": 0, "efficiency_of_an_ideal_solar_cell_0.5_μm_thick_by_direct_absorption_percent": 3.2}, "ground_state": {"method": "r²SCAN+U", "program": "dft", "energy_above_hull_meV_per_atom": 55, "magnetic_order": "antiferromagnetic"}, "notes_on_the_results": {"notes": ["Every transition is moved up by 1.48 eV, which makes the least direct gap 2.89 eV, as in HSE06. The band gap in HSE06 is 2.87 eV, and without phonons nothing is absorbed between the two.", "The transition across r²SCAN+U's least direct gap is weak: its Kane energy 2|p|²/m is 0.01 eV, as a mean over polarisations. That is summed over the 2 transitions within about 0.03 eV of the lowest. The first transition at that point whose mean Kane energy is 1 eV or more lies 2.91 eV higher.", "The polarisations' onsets lie close together: their spread, from where one reaches 1 per μm to where all do, is 0.02 eV.", "Up to 10 eV, the mean ε₂, smoothed by 0.1 eV, has peaks of 0.58 at 3.0 eV, 4.1 at 4.6 eV, 7.9 at 6.1 eV and 4.8 at 7.9 eV.", "Sunlight (AM1.5G) offers 2.6 mA/cm² above the band gap of 2.87 eV, of which a film 500 nm thick on a mirror, with no reflection at its front, absorbs 1.4. With only the radiative loss of a perfect absorber with that gap, a film's efficiency would be 3.2%. That is as uncertain as the absorption near the edge.", "The shift exceeds the gap that it corrects, so the strength of the absorption near the edge is uncertain. Where that absorption is strong, the index is uncertain too, even at long wavelengths. In a magnet one shift for all transitions is crude, and those within an ion's own shell, which colour many such crystals, are missing.", "The order of its spins splits polarisations that the given structure makes alike, so the spread of the onsets is unsure, and the birefringence may owe something to that order."]}, "run_times": {"this_property": ["HSE06 single point with band energies (36 atoms, 45 k-points, bands at 10 k-points, spin-polarised): 2.2 min on 32 vCPUs (AMD EPYC).", "r²SCAN+U single point with independent-particle optics (36 atoms, 96 k-points, 309 bands, k·p interpolation between the k-points, spin-polarised): 4.2 min on 16 vCPUs (AMD EPYC).", "r²SCAN+U single point with independent-particle optics (36 atoms, 96 k-points, 1 k-point for the optics, 105 empty bands, spin-polarised): 2.2 min on 16 vCPUs (AMD EPYC).", "Together these used 2.9 vCPU-hours."]}}